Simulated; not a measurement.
{"formula": "Sr2Ir4SnAs3", "space_group": "P-4m2", "property": "plasma frequency and Fermi velocity", "method": {"name": "r²SCAN", "program": "The DFT code and BoltzTraP2 26.3.1", "known_error": "In our tests on 28 metals, its plasma frequencies missed the measured ones by 13% in the median and were mostly too high, most of all in the magnets Fe and FeSn, at 1.7 and 2.6 times the measured."}, "notes": ["BoltzTraP2 interpolated the bands from 252 irreducible k-points. The sums over the Fermi surface are at 300 K, without spin–orbit coupling. The plasma frequency is Drude's, unscreened. All electrons are taken to have one mean free path λ, which isn't calculated. Correlations that make electrons heavier are left out."], "structure": {"cell": {"a": 4.296, "c": 10.524}, "sites": [["Sr", "2g", 0, 0.5, 0.2461], ["Ir", "1a", 0, 0, 0], ["Ir", "1b", 0.5, 0.5, 0], ["Ir", "2g", 0, 0.5, 0.6368], ["Sn", "1c", 0.5, 0.5, 0.5], ["As", "1d", 0, 0, 0.5], ["As", "2g", 0, 0.5, 0.8691]], "relaxed_in": "r²SCAN", "starting_structure": "a calculated one from the Alexandria database"}, "values": {"plasma_frequency_eV": 3.6, "rms_fermi_velocity_1e5_m_per_s": 5.29, "resistivity_times_mean_free_path_1e-16_ohm_m2": 20.8, "lowest_plasma_frequency_eV": 2.79, "highest_plasma_frequency_eV": 3.94, "resistivity_times_mean_free_path_along_best_axis_1e-16_ohm_m2": 17.5, "resistivity_times_mean_free_path_along_worst_axis_1e-16_ohm_m2": 33.6}, "ground_state": {"method": "r²SCAN", "program": "dft", "energy_above_hull_meV_per_atom": 98, "magnetic_order": "none"}, "notes_on_the_results": {"notes": ["The plasma frequency is 3.94 eV in the ab plane and 2.79 along c, with a root mean square of 3.60. On their own k-mesh, these sums have 0.34 states per eV and atom at the Fermi level.", "The resistivity times λ is 17.5 × 10⁻¹⁶ Ω m² in the ab plane and 33.6 along c, with a harmonic mean of 20.8."]}, "run_times": {"this_property": ["r²SCAN single point with band energies (10 atoms, 256 k-points, bands at 50 k-points): 56 s on 4 vCPUs (Intel Xeon).", "r²SCAN single point with band energies, 4 runs (10 atoms, 256 k-points): from 15 s (bands at 115 k-points) to 71 s (bands at 320 k-points) on 16 vCPUs, summing to 2.3 min.", "BoltzTraP2, band interpolation and Boltzmann transport, 3 runs (10 atoms, 8 bands): from 4 s (50 irreducible k-points) to 6 s (252 irreducible k-points) on 4 vCPUs (AMD EPYC), summing to 14 s.", "Together these used 41 vCPU-minutes."]}}